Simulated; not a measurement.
{"formula": "Mg3Ag4Ga2", "space_group": "C2/m", "property": "Bader charges", "method": {"name": "r²SCAN, with Bader's analysis of the density", "program": "our DFT code", "known_error": "In our tests on over 100 crystals, our DFT code's and VASP's mean charges of an element differed by 0.01 e in the median, and by about 0.3 e at most, in perchlorates, where our DFT code's match a calculation with all the electrons."}, "notes": ["Sites are numbered by element in the order of the structure's list, and are given only where an element's atoms differ by 0.05 e or more.", "A Bader charge is not an oxidation state: in a salt it's usually smaller, and in an alloy it also counts how the atoms share the space.", "Our own script averages the atoms' charges, and gives any maximum of the density on a bond between two like atoms of a non-metal or metalloid to those atoms.", "Electrons between the atoms, as in an electride, count as an atom's unless the density has a maximum there."], "caution": "The crystal's structure or ground state is in some doubt; see the notes after the results.", "structure": {"cell": {"a": 8.552, "b": 4.422, "c": 8.52, "beta": 92.02}, "sites": [["Mg", "2a", 0, 0, 0], ["Mg", "4i", 0.3728, 0, 0.2311], ["Ag", "4i", 0.0537, 0, 0.3347], ["Ag", "4i", 0.3156, 0, 0.8955], ["Ga", "4i", 0.2564, 0, 0.5881]], "relaxed_in": "r²SCAN", "starting_structure": "a calculated one from the Alexandria database"}, "values": {"mean_charges_e": {"Mg": 1.57, "Ag": -1.07, "Ga": -0.21}, "charges_of_unlike_sites_e": {"Ag1": -0.87, "Ag2": -1.27}, "mean_basin_volumes_Å3": {"Mg": 6.3, "Ag": 25.8, "Ga": 19.3}}, "ground_state": {"method": "r²SCAN", "program": "our DFT code", "energy_above_hull_meV_per_atom": 27, "magnetic_order": "none"}, "notes_on_the_results": {"notes": ["The remaining notes are on the crystal's structure and ground state.", "The crystal's relaxation moved far from the starting structure."]}, "run_times": {"this_property": ["Our DFT code, r²SCAN single point with Bader charges (9 atoms, 576 k-points): 12 s on 16 vCPUs (AMD EPYC)."]}}